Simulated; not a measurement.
{"formula": "FeTe", "space_group": "Aem2", "property": "the elastic constants, and the bulk, shear and Young's moduli, in a hybrid", "method": {"name": "small strains in a hybrid, starting from the crystal as relaxed in PBE0", "program": "dft", "run_in": "PBE0", "as_run": ["The DFT code strained the relaxed crystal in PBE0. Its stresses aren't corrected for its coarse k-mesh, since we make no such correction for a magnetic insulator."], "by_quantity": ["bulk modulus: PBE0, Hill's mean"], "in_general": "The crystal is strained slightly along each independent direction, in the hybrid that relaxed it and its own magnetic order. Each cell's atoms are relaxed on a coarse k-mesh, and r²SCAN's change of stress on a fine one corrects for that, except in a magnetic or correlated insulator, or where a strain nearly closes r²SCAN's gap. The moduli are Hill's means at 0 K. The DFT code relaxes the crystal and each strained cell's atoms, and gives the stresses. Our own scripts combine them and fit the constants.", "caveats": ["Real crystals have extra Fe between the layers, as in Fe₁.₀₅Te. It is left out here."]}, "notes": ["The DFT code strained the relaxed crystal in PBE0. Its stresses aren't corrected for its coarse k-mesh, since we make no such correction for a magnetic insulator."], "caution": "Some of these results are doubtful; see the notes after them.", "values": {"bulk_modulus_in_GPa": 7, "shear_modulus_in_GPa": 6, "Young's_modulus_in_GPa": 15}, "structure": {"cell": {"a": 6.742, "b": 6.17, "c": 5.812}, "sites": [["Fe", "4a", 0, 0, 0], ["Te", "4c", 0.2452, 0.25, 0.2402]], "relaxed_in": "PBE0", "starting_structure": "a calculated one from the Materials Project"}, "notes_on_the_results": {"notes": ["Elastic constants in GPa (atoms relaxed under strains of about 1%, x along a and y in the plane of a and b): C₁₁ = 4.7, C₁₂ = 1.2, C₁₃ = 1.5, C₂₂ = 42.7, C₂₃ = 6.2, C₃₃ = 27.3, C₄₄ = 18.5, C₅₅ = 2.6, C₆₆ = 2.2.", "A polycrystal, by Hill's mean: bulk modulus 7.3 GPa, shear modulus 6.5 GPa, Young's modulus 14.9 GPa, Poisson's ratio 0.16. The crystal is so anisotropic that the mean is only a rough guide, since Reuss's and Voigt's bounds put the bulk modulus between 4.2 and 10.3 GPa and the shear modulus between 3.9 and 9.1 GPa."], "on_the_method": {"caveats": ["Its layers, chains or molecules are all but unbound in this functional, so its volume probably depends on where the relaxation stopped."]}}, "run_times": {"this_calculation": ["PBE0 relaxation in a fixed cell for the elastic constants, 7 runs (8 atoms, 32 k-points, spin-polarised): from 8.0 min (3 steps) to 29 min (5 steps) on 16 vCPUs, summing to 1.9 h."]}}